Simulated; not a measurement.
{"formula": "Co7Ge", "space_group": "Pmm2", "property": "magnetic ground state among collinear orders", "method": {"name": "r²SCAN", "program": "dft", "known_error": "On metals of V to Ni other than oxides and halides in our tests, it told rightly whether a magnet has a net moment or is an antiferromagnet in 82 of 96, made strong magnets' net moments 14% too large on average, and gave moments to 13 of 22 that have no magnetic order. Its competing phases and elements may have used one too. Put on one zero, their energies agreed within 0.13 meV per atom in nine of ten, but about one magnetic run in fifty ended in another state."}, "notes": ["The moments are spins alone, and a site's is that within a sphere whose radius is about 0.4 of its atom's shortest bond.", "A label such as Co1 counts that element's sites, in the structure's order.", "Moments that are too large can reverse the polarisation's sign, as they do in iron.", "r²SCAN puts the magnetic metals Cr, Fe and Co too low in energy beside many of their compounds, so one that has been made can seem unstable, most of all where that element is among its competing phases.", "In our tests r²SCAN made most magnetic metals' net moments too large, a few by over half. A weak moment can be several times too large, and even a large one may not be real."], "caution": "Some of these results are doubtful; see the notes after them.", "values": {"magnetic_order": "ferromagnetic", "kind_of_order_is_decided_in_this_method": true, "net_moment_μB_per_formula_unit": 11.97, "magnetisation_T": 1.58, "site_moments_μB": {"Co1": 1.95, "Co2": 1.8, "Co3": 1.74, "Co4": 1.85, "Co5": 1.82, "Ge": -0.05}, "spin_polarisation_at_fermi_level_percent": -55, "list_of_orders": [{"order": "parallel spins", "energy_meV_per_magnetic_atom": 0}, {"order": "spins opposed in none of the Co5–Co5 pairs at 2.44 Å, none of the Co1–Co4 pairs at 2.48 Å, none of the Co1–Co5 pairs at 2.48 Å, none of the Co1–Co2 pairs at 2.49 Å, half of the Co3–Co5 pairs at 2.50 Å and none of the Co3–Co4 pairs at 2.50 Å", "energy_meV_per_magnetic_atom": 132}, {"order": "spins opposed in none of the Co5–Co5 pairs at 2.44 Å, none of the Co1–Co4 pairs at 2.48 Å, half of the Co1–Co5 pairs at 2.48 Å, none of the Co1–Co2 pairs at 2.49 Å, none of the Co3–Co5 pairs at 2.50 Å and half of the Co3–Co4 pairs at 2.50 Å", "energy_meV_per_magnetic_atom": 138}, {"order": "spins opposed in all of the Co5–Co5 pairs at 2.44 Å, half of the Co1–Co4 pairs at 2.48 Å, half of the Co1–Co5 pairs at 2.48 Å, all of the Co1–Co2 pairs at 2.49 Å, half of the Co3–Co5 pairs at 2.50 Å and half of the Co3–Co4 pairs at 2.50 Å", "energy_meV_per_magnetic_atom": 227}]}, "structure": {"cell": {"a": 4.069, "b": 4.979, "c": 4.346}, "sites": [["Co", "1a", 0, 0, 0], ["Co", "1b", 0, 0.5, -0.0079], ["Co", "1c", 0.5, 0, 0.6666], ["Co", "2g", 0, 0.248, 0.4938], ["Co", "2h", 0.5, 0.2456, 0.1666], ["Ge", "1d", 0.5, 0.5, 0.6674]], "relaxed_in": "r²SCAN", "starting_structure": "a calculated one, made by putting other elements into a structure from the Materials Project or the Crystallography Open Database and relaxing it with the learned potential PET-OMat"}, "ground_state": {"method": "r²SCAN", "program": "dft", "energy_above_hull_meV_per_atom": 54}, "notes_on_the_results": {"notes": ["By their coarse meshes of k-points, the list's energies can be several meV off.", "The polarisation is averaged over about 0.1 eV, and is negative since it favours the minority spin.", "This is the lowest state found from 41 collinear starts. The list's distances and energies, per Co, are from rougher runs with fewer k-points, on the structure relaxed from parallel spins. With the two compared states relaxed and with the full k-points, the best other state lies 111 meV per Co higher. The list leaves out further states, from +156 up."]}}